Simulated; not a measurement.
{"formula": "ZrTaFe2", "space_group": "P4/mmm", "property": "relaxed structure and formation energy", "method": {"name": "r²SCAN", "program": "dft", "known_error": "On magnetic metals in our tests, it missed measured formation enthalpies by 0.08 eV per atom and volumes by 2% on average. Its competing phases and elements may have used any of our builds. Put on one zero, their energies agreed within 0.13 meV per atom in nine of ten, but about one magnetic run in fifty ended in another state."}, "notes": ["A learned potential took the relaxation's first steps, and DFT finished it. No distortion of lower symmetry was looked for, except any that an order of spins or orbitals brings, so the crystal may be unstable against one.", "The values with spin–orbit coupling rest on a further run, with no atom moved and the spins started along c. All the others leave it out.", "The hull is built from a list of measured and predicted phases of these elements, in the same method. Most of those were relaxed by a learned potential and then loosely by DFT, which in a few left the potential's cell as it was.", "In our tests the cohesive energies of 22 transition metals missed by 0.4 eV per atom on average, and a compound carries its elements' errors in proportion.", "The states at the Fermi level are averaged over about 0.1 eV.", "The formation energy is relative to ω-Zr (lower in r²SCAN than its usual form), bcc Ta and ferromagnetic bcc Fe.", "r²SCAN puts the magnetic metals Cr, Fe and Co too low in energy beside many of their compounds, so one that has been made can seem unstable, most of all where that element is among its competing phases. In our tests, the formation energies of CoSb, Co₂P, Zr₂Co, HfCo₂, FeGe, FeSi and Cr₃Si lay about 0.1 to 0.2 eV per atom above measured ones, but those of Pt's alloys with Cr or Fe (CrPt₃, FePt, FePt₃ and Fe₃Pt) lay about as far below.", "r²SCAN can give a metal moments that are too large, or that the real one lacks, and can choose the wrong order."], "caution": "Some of these results are doubtful; see the notes after them.", "values": {"formation_energy_eV_per_atom": -0.036, "energy_above_hull_meV_per_atom": 116, "cohesive_energy_eV_per_atom": 5.78, "band_gap_eV": 0.0, "states_at_fermi_level_per_eV_per_atom": 0.67, "unenhanced_sommerfeld_coefficient_mJ_per_K2_per_mol_of_atoms": 1.59, "density_g_per_cm3": 10.48, "volume_Å3_per_atom": 15.21, "magnetic_order": "antiferromagnetic", "kind_of_order_is_decided_in_this_method": true, "net_moment_μB_per_formula_unit": 0.0, "formation_energy_with_spin_orbit_eV_per_atom": -0.044, "band_gap_with_spin_orbit_eV": 0.0, "states_at_fermi_level_with_spin_orbit_per_eV_per_atom": 0.68, "dimensions_of_bonding": 3, "is_polar": false, "nearest_neighbours_Å": {"Ta–Fe": 2.63, "Zr–Fe": 2.78}, "neighbours": {"Zr": "8 Fe at 2.78 Å, 4 Zr at 3.09 Å and 2 Ta at 3.19 Å", "Ta": "8 Fe at 2.63 Å, 4 Ta at 3.09 Å and 2 Zr at 3.19 Å", "Fe": "4 Ta at 2.63 Å, 4 Zr at 2.78 Å and 5 Fe (1 at 2.94 and 4 at 3.09 Å)"}, "lowest_mixture_of_other_formulas": [{"formula": "ZrFe2", "space_group": "Fd-3m", "share_of_atoms": 0.75, "formation_energy_eV_per_atom": -0.199, "structure_is_from": "the Materials Project"}, {"formula": "Ta", "space_group": "P-42_1m", "share_of_atoms": 0.25, "formation_energy_eV_per_atom": -0.01, "lies_below_the_elements_reference": true, "structure_is_from": "the Materials Project"}], "energy_above_that_mixture_meV_per_atom": 116}, "structure": {"cell": {"a": 3.089, "c": 6.373}, "sites": [["Zr", "1a", 0, 0, 0], ["Ta", "1b", 0, 0, 0.5], ["Fe", "2h", 0.5, 0.5, 0.2691]], "relaxed_in": "r²SCAN", "before_relaxation": {"source": "a calculated one from the Alexandria database", "space_group": "P4/mmm", "cell": {"a": 3.104, "c": 6.301}, "sites": [["Zr", "1a", 0, 0, 0], ["Ta", "1b", 0, 0, 0.5], ["Fe", "2h", 0.5, 0.5, 0.2678]]}}, "notes_on_the_results": {"notes": ["Another structure of this formula, one built by analogy in space group Fm-3m, lies 22 meV per atom above the crystal.", "In its magnetic order, a distortion strains the crystal by up to 1.1%, which is averaged out in the structure that is given."]}, "run_times": {"relaxation_and_ground_state": ["The learned potential PET-OMat, first guess at the structure, which DFT may not use (4 atoms): 10 s on 4 vCPUs (AMD EPYC).", "r²SCAN single point, 3 runs (4 atoms, spin-polarised): from 8 s (144 k-points) to 25 s (576 k-points, light settings) on 4 vCPUs (AMD EPYC), summing to 52 s.", "r²SCAN relaxation, 2 runs (4 atoms, spin-polarised): 18 s (512 k-points, 9 steps) and 27 s (576 k-points, 6 steps) on 4 vCPUs (AMD EPYC).", "r²SCAN relaxation, 5 runs (spin-polarised): from 12 s (8 atoms, 288 k-points, 6 steps) to 26 s (4 atoms, 3,388 k-points, 7 steps) on 16 vCPUs (AMD EPYC), summing to 91 s.", "r²SCAN single point, 21 runs (light settings): from 5 s (4 atoms, 810 k-points) to 36 s (8 atoms, 400 k-points, spin-polarised) on 4 vCPUs (AMD EPYC), summing to 5.5 min.", "r²SCAN single point, 2 runs (spin-polarised): 22 s (16 atoms, 256 k-points, light settings) and 32 s (8 atoms, 1,728 k-points) on 16 vCPUs (AMD EPYC).", "r²SCAN single point with band energies (8 atoms, 1,728 k-points, bands at 318 k-points, spin-polarised): 38 s on 16 vCPUs (AMD EPYC).", "r²SCAN single point with density of states (8 atoms, 225 k-points, 1,800-point k-mesh for the density of states, spin-polarised): 14 s on 16 vCPUs (AMD EPYC).", "r²SCAN+SOC single point with density of states (8 atoms, 225 k-points, 1,800-point k-mesh for the density of states): 60 s on 16 vCPUs (AMD EPYC).", "Together these used 98 vCPU-minutes."]}}